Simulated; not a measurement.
{"formula": "CrH2", "space_group": "I4/mmm", "property": "relaxed structure and formation energy", "method": {"name": "r²SCAN", "program": "dft", "known_error": "On magnetic metals in our tests, it missed measured formation enthalpies by 0.08 eV per atom and volumes by 2% on average. Its competing phases and elements may have used one too. Put on one zero, their energies agreed within 0.13 meV per atom in nine of ten, but about one magnetic run in fifty ended in another state."}, "notes": ["The hull is built from a list of measured and predicted phases of these elements, in the same method. Most of those were relaxed by a learned potential and then loosely by DFT, which in a few left the potential's cell as it was.", "In our tests the cohesive energies of 22 transition metals missed by 0.4 eV per atom on average, and a compound carries its elements' errors in proportion.", "The states at the Fermi level are averaged over about 0.1 eV.", "The formation energy leaves out zero-point energy, which matters with so much hydrogen.", "The formation energy is relative to antiferromagnetic bcc Cr and H₂ molecules.", "r²SCAN can give a metal moments that are too large, or that the real one lacks, and can choose the wrong order."], "caution": "Some of these results are doubtful; see the notes after them.", "structure": {"cell": {"a": 3.12, "c": 4.142}, "sites": [["Cr", "2a", 0, 0, 0], ["H", "4d", 0, 0.5, 0.25]], "relaxed_in": "r²SCAN", "before_relaxation": {"source": "a calculated one from the Materials Project", "space_group": "Fm-3m", "cell": {"a": 4.352}, "sites": [["Cr", "4a", 0, 0, 0], ["H", "8c", 0.25, 0.25, 0.25]]}}, "values": {"formation_energy_eV_per_atom": -0.004, "energy_above_hull_meV_per_atom": 0, "cohesive_energy_eV_per_atom": 2.72, "band_gap_eV": 0.0, "states_at_fermi_level_per_eV_per_atom": 0.18, "unenhanced_sommerfeld_coefficient_mJ_per_K2_per_mol_of_atoms": 0.43, "density_g_per_cm3": 4.45, "volume_Å3_per_atom": 6.72, "magnetic_order": "antiferromagnetic", "kind_of_order_is_decided_in_this_method": true, "net_moment_μB_per_formula_unit": 0.0, "dimensions_of_bonding": 3, "is_polar": false, "nearest_neighbours_Å": {"Cr–H": 1.87}, "neighbours": {"Cr": "8 H at 1.87 Å and 8 Cr at 3.03 Å [CrH₈ cube]", "H": "4 Cr at 1.87 Å"}, "lowest_mixture_of_other_formulas": [{"formula": "H2", "share_of_atoms": 0.667}, {"formula": "Cr", "share_of_atoms": 0.333}], "energy_above_that_mixture_meV_per_atom": -4}, "notes_on_the_results": {"notes": ["DFT reaches this structure both by itself and after a learned potential has taken the relaxation's first steps. No distortion of lower symmetry was looked for, except any that an order of spins or orbitals brings, so the crystal may be unstable against one.", "The crystal's relaxation began in space group Fm-3m with 3 atoms in the primitive cell, and didn't keep that symmetry.", "Through its 8 H, Cr shares edges with 12 Cr.", "No other structure of this formula was found to lie lower.", "Against the structure on which the magnetic orders were first compared, the lowest one's relaxation strains the crystal by up to 4.6%.", "Its electrons could fill whole bands, but these overlap the next by at least 0.71 eV."]}, "run_times": {"relaxation_and_ground_state": ["r²SCAN single point, 12 runs: from 4 s (3 atoms, 8×8×8 k-mesh, spin-polarised) to 11 s (12 atoms, 864 k-points, spin-polarised, light settings) on 4 vCPUs (AMD EPYC), summing to 78 s.", "r²SCAN single point, 2 runs (spin-polarised): 6 s (12 atoms, 1,024 k-points, light settings) and 8 s (6 atoms, 5,324 k-points) on 16 vCPUs (AMD EPYC).", "r²SCAN relaxation, 3 runs (spin-polarised): from 6 s (3 atoms, 9×9×9 k-mesh, 5 steps) to 10 s (6 atoms, 864 k-points, 7 steps) on 4 vCPUs (AMD EPYC), summing to 26 s.", "r²SCAN relaxation, 2 runs (spin-polarised, 7 steps): 8 s (3 atoms, 22×22×22 k-mesh) and 9 s (12 atoms, 432 k-points) on 16 vCPUs (AMD EPYC).", "r²SCAN single point with band energies, 4 runs (6 atoms, 5,324 k-points, spin-polarised): from 6 s (bands at 20 k-points) to 16 s (bands at 1,424 k-points) on 16 vCPUs (AMD EPYC), summing to 39 s.", "Together these used 26 vCPU-minutes."]}}